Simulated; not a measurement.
{"material": "amorphous Al₃₇Ta₃₅Hf₂₈ oxide", "nominal_atomic_percent": {"Al": 12.37, "Hf": 9.36, "O": 66.56, "Ta": 11.71}, "how_its_cells_were_made": "The learned potential PET-MAD-S 1.6 cooled 6 melts of about 100 atoms (starting temperature 4100 to 4500 K) at 90 to 99 K/ps, with its pressure corrected to DFT's, to 45% of their starting temperature, and then to 300 K in a few ps. VASP, in r²SCAN+rVV10 without spin, then relaxed each glass's atoms and volume at 0 K. Springs kept the hot anions from pairing. So fast a quench leaves more disorder than a real glass has, and the composition may really crystallise or unmix.", "cell": "Number 2 of 6. One cell's values scatter about the glass's.", "atoms_in_the_cell": {"Al": 13, "Hf": 10, "O": 67, "Ta": 11}, "structure": {"method": "A learned potential's quench, last relaxed in r²SCAN+rVV10 by our DFT code.", "cubic_cell_side_angstrom": 10.622, "positions_angstrom": {"Al": [[10.3, 2.67, 7.77], [4.73, 1.93, 7.07], [3.12, 0.06, 5.45], [2.32, 0.76, 8.51], [3.69, 3.56, 9.21], [6.03, 9.53, 6.71], [3.42, 0.0, 0.84], [9.0, 9.21, 9.22], [3.19, 7.55, 0.35], [6.2, 3.37, 10.05], [0.23, 3.88, 3.17], [5.8, 3.54, 4.7], [0.91, 8.08, 9.56]], "Hf": [[8.16, 5.53, 4.43], [1.56, 1.17, 3.17], [7.18, 10.46, 1.37], [5.56, 6.0, 1.45], [0.16, 8.39, 1.97], [6.54, 7.78, 9.35], [10.6, 0.73, 0.16], [3.35, 8.2, 7.34], [3.06, 5.4, 3.13], [4.51, 8.86, 3.41]], "O": [[4.3, 9.26, 5.62], [5.9, 0.63, 7.16], [9.42, 4.27, 7.85], [9.85, 5.12, 10.31], [8.8, 9.24, 2.28], [2.21, 4.17, 9.9], [1.49, 8.22, 6.13], [0.02, 2.54, 9.59], [2.66, 10.21, 7.24], [1.9, 3.24, 3.87], [4.62, 6.87, 3.25], [8.98, 1.07, 1.24], [6.83, 2.09, 1.62], [5.78, 3.18, 6.49], [3.66, 1.88, 8.51], [0.0, 8.98, 8.18], [1.31, 0.31, 5.1], [7.91, 0.57, 3.58], [8.0, 7.44, 4.39], [3.44, 4.15, 7.39], [3.22, 10.47, 3.69], [6.51, 5.25, 5.47], [7.41, 9.44, 10.31], [1.29, 4.73, 1.96], [7.56, 3.4, 4.11], [7.27, 5.59, 2.68], [4.95, 7.27, 10.45], [9.44, 9.99, 5.75], [10.37, 8.39, 4.06], [6.89, 4.57, 0.42], [6.6, 6.28, 7.95], [9.34, 3.91, 1.98], [0.81, 2.29, 1.3], [2.15, 0.26, 10.18], [3.13, 1.49, 1.85], [7.01, 2.07, 9.29], [8.67, 7.41, 9.05], [10.29, 9.16, 10.57], [4.12, 6.53, 6.73], [0.94, 3.26, 6.65], [0.81, 10.4, 1.98], [9.17, 0.39, 9.23], [10.22, 5.21, 4.21], [8.86, 1.87, 7.01], [3.48, 6.01, 1.23], [9.69, 6.71, 1.93], [1.39, 7.52, 0.57], [4.77, 4.23, 2.35], [4.61, 2.99, 0.09], [10.24, 2.18, 3.61], [2.0, 5.52, 5.23], [5.16, 0.43, 0.92], [0.75, 6.5, 8.62], [1.72, 7.12, 3.29], [0.69, 0.96, 7.75], [3.44, 1.79, 5.85], [4.17, 4.4, 4.81], [9.77, 6.61, 6.27], [5.31, 4.29, 8.83], [5.22, 2.1, 3.79], [2.7, 8.19, 9.24], [5.18, 8.71, 8.05], [6.81, 9.48, 5.19], [7.27, 6.96, 0.56], [7.63, 9.53, 7.82], [6.22, 9.23, 2.63], [3.51, 8.97, 1.48]], "Ta": [[7.73, 0.92, 8.05], [0.64, 6.87, 4.9], [4.9, 2.29, 1.96], [8.38, 9.24, 4.19], [8.53, 5.6, 1.07], [2.5, 3.68, 5.78], [0.69, 3.93, 0.26], [8.44, 2.19, 2.88], [5.36, 5.17, 7.04], [0.45, 9.99, 6.58], [9.68, 6.07, 8.1]]}}, "density": {"method": "The volume that VASP's r²SCAN+rVV10 gave after the learned potential's quench.", "known_error": "It was 4% from the measured density (root mean square) in 45 oxide glasses and dense films.", "g_per_cm3": 7.2}, "thermal_conductivity": {"method": "Calculated by the harmonic theory of Allen and Feldman, in r²SCAN+rVV10 without spin, by our plane-wave PAW DFT code. That relaxed the cell's atoms again at its volume, to 0.003 eV/Å, and found its force constants by perturbation theory, at 500 eV and Γ. They were interpolated to 4×4×4 wavevectors, with the long-ranged forces of the Born charges. A mode's diffusivity sums its couplings to the others by the heat flux, and we gave that sum's delta function a Gaussian's standard deviation of 1.2 meV, which is four spacings of the lower half of the modes. The modes have Bose–Einstein statistics, and the structure is frozen at every temperature. Anharmonicity, the long free paths of sound waves, any electrons' heat and a film's interfaces are left out.", "known_error": "It usually reads low, and it failed its check on films. For about 55 bulk oxide glasses at room temperature, it gave a median 0.8 of the measured value, and 0.65 to 1.1 for eight in ten. About a quarter of those were measured as diffusivities, which we multiplied by our own heat capacities. For 19 oxide and nitride films the median was 0.8 too, but that range was 0.5 to 1.6, and it predicted the changes between one laboratory's films no better than assuming none. In–Zn and In–Ga–Zn oxides read 0.45 to 0.75, and no oxide of Hf or Zr could be checked. Other temperatures are nearly unchecked, and the cold values can be much lower still, as Si₃N₄'s was at 100 K.", "cautions": ["Some of these results are doubtful; see the notes after them."], "at_300_k_w_per_m_k": 0.88, "along_x_y_and_z_at_300_k_w_per_m_k": [0.88, 0.872, 0.888], "by_temperature_w_per_m_k": {"100 K": 0.409, "150 K": 0.581, "200 K": 0.712, "250 K": 0.808, "300 K": 0.88, "400 K": 0.972, "500 K": 1.03, "600 K": 1.06}, "notes_on_the_results": {"cautions": ["In this cell, some interpolated modes away from Γ are imaginary, and are left out."]}}, "dielectric_response": {"method": "Perturbation theory in r²SCAN+rVV10 by our DFT code, on a shifted 2×2×2 mesh, with the ions' part from the harmonic modes at Γ. One soft mode can dominate that part in a cell.", "known_error": "These weren't themselves checked against measurements. In 356 oxide cells both constants were a median 2% above those of a method in VASP, whose static constant erred by about 25% against measured oxides. That one was 1.6 to 1.8 times too high for five of nine films with much La or Zr, and only 0.4 to 0.6 of the four highest measured constants, those of Nb₂O₅, SrTa₂O₆, LaLuO₃ and a bismuth borate.", "electronic_dielectric_constant": 3.97, "static_dielectric_constant": 17.1, "mean_born_charges_e": {"Al": 3.12, "Hf": 5.09, "O": -2.31, "Ta": 5.78}}, "run_times": ["r²SCAN+rVV10 relaxation, perturbation theory with a field and Allen–Feldman sums in our DFT code (101 atoms): 594 s on 16 vCPUs (AMD EPYC)."]}